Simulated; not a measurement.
{"formula": "C6H6CrN4S2", "space_group": "P2_12_12_1", "property": "relaxed structure and formation energy", "method": {"name": "r²SCAN+rVV10", "program": "dft", "known_error": "On molecular and organic crystals with hydrogen in our tests, none with a Hubbard U, it put 14 formation energies 0.1 eV per atom below their measured enthalpies, and made volumes 5% too small, on average. Its competing phases and elements may have used any of our builds. Put on one zero, their energies agreed within 0.13 meV per atom in nine of ten, but about one magnetic run in fifty ended in another state."}, "notes": ["The hull is built from a list of measured and predicted phases of these elements, in the same method. Most of those were relaxed by a learned potential and then loosely by DFT, which in a few left the potential's cell as it was.", "In our tests the cohesive energies of 22 transition metals missed by 0.4 eV per atom on average, and a compound carries its elements' errors in proportion.", "The formation energy leaves out zero-point energy, which matters with so much hydrogen.", "An organic compound can lie far above the hull and still keep, since its bonds change only over high barriers.", "The groups are judged by their atoms' distances, and leave out bonds to metals.", "A label such as C1 counts that element's sites, in the structure's order.", "Our list of phases has no other structure of this formula, so none was compared.", "Without a U, the gap in r²SCAN+rVV10 of a compound with moments on an open d shell can be several times too narrow.", "r²SCAN+rVV10 can choose the wrong magnetic order, or give one to a crystal that really has none."], "structure": {"cell": {"a": 8.84, "b": 8.933, "c": 12.317}, "sites": [["Cr", "4a", 0.0959, 0.1535, 0.125], ["C", "4a", 0.0506, 0.3314, 0.366], ["C", "4a", 0.0683, 0.5688, 0.8793], ["C", "4a", 0.077, 0.9965, 0.6225], ["C", "4a", 0.2024, 0.3679, 0.6328], ["C", "4a", 0.2305, 0.7958, 0.3823], ["C", "4a", 0.2388, 0.4824, 0.126], ["N", "4a", 0.0022, 0.952, 0.129], ["N", "4a", 0.1066, 0.7492, 0.3738], ["N", "4a", 0.1933, 0.3617, 0.1223], ["N", "4a", 0.1949, 0.9421, 0.6246], ["H", "4a", 0.0716, 0.6474, 0.9472], ["H", "4a", 0.0856, 0.6305, 0.8037], ["H", "4a", 0.0864, 0.3719, 0.6634], ["H", "4a", 0.1579, 0.4856, 0.8891], ["H", "4a", 0.2018, 0.315, 0.5526], ["H", "4a", 0.2267, 0.6978, 0.1876], ["S", "4a", 0.0973, 0.1469, 0.8962], ["S", "4a", 0.1242, 0.1657, 0.3592]], "relaxed_in": "r²SCAN+rVV10", "before_relaxation": {"source": "a measured one from the Crystallography Open Database", "space_group": "P2_12_12_1", "cell": {"a": 9.09, "b": 9.167, "c": 12.689}, "sites": [["Cr", "4a", 0.0914, 0.1561, 0.1265], ["C", "4a", 0.0496, 0.343, 0.365], ["C", "4a", 0.0527, 0.5681, 0.872], ["C", "4a", 0.0884, 0.9945, 0.6273], ["C", "4a", 0.1996, 0.3721, 0.624], ["C", "4a", 0.225, 0.7996, 0.3855], ["C", "4a", 0.241, 0.4813, 0.1198], ["N", "4a", 0.0003, 0.9572, 0.1335], ["N", "4a", 0.1116, 0.753, 0.3671], ["N", "4a", 0.1942, 0.366, 0.1167], ["N", "4a", 0.1995, 0.9367, 0.627], ["H", "4a", 0.048, 0.647, 0.914], ["H", "4a", 0.074, 0.596, 0.8056], ["H", "4a", 0.11, 0.375, 0.65], ["H", "4a", 0.1221, 0.506, 0.896], ["H", "4a", 0.196, 0.336, 0.56], ["H", "4a", 0.24, 0.684, 0.164], ["S", "4a", 0.1003, 0.1549, 0.8986], ["S", "4a", 0.122, 0.178, 0.3654]]}}, "values": {"formation_energy_eV_per_atom": -0.046, "energy_above_hull_meV_per_atom": 267, "cohesive_energy_eV_per_atom": 4.75, "band_gap_eV": 1.54, "gap_is_direct": false, "least_direct_gap_eV": 1.56, "density_g_per_cm3": 1.71, "volume_Å3_per_atom": 12.8, "magnetic_order": "antiferromagnetic", "kind_of_order_is_decided_in_this_method": true, "net_moment_μB_per_formula_unit": 0.0, "covalent_groups_of_non_metals_per_formula_unit": {"CNS": 2, "C2H3N": 2}, "dimensions_of_bonding": 1, "is_polar": false, "nearest_neighbours_Å": {"C–H": 1.09, "C–N": 1.15, "C–S": 1.62, "Cr–N": 1.98}, "neighbours": {"Cr": "4 N (2 at 1.98, 1 at 2.04 and 1 at 2.05 Å) and 2 S at 2.82 and 2.90 Å [CrN₄S₂ octahedron, uneven bonds, angles 87 to 93°]", "C1 and C5": "1 N at 1.18 Å and 1 S at 1.62 Å (N–C–S 178 to 180°)", "C2 and C4": "3 H at 1.09 Å and 1 C at 1.44 Å", "C3 and C6": "1 N at 1.15 Å and 1 C at 1.44 Å (N–C–C 178 to 179°)", "N1, N2, N3 and N4": "1 C at 1.15 to 1.18 Å and 1 Cr at 1.98 to 2.05 Å (C–N–Cr 173 to 179°)", "H1, H2, H3, H4, H5 and H6": "1 C at 1.09 Å", "S1": "1 C at 1.62 Å and 1 Cr at 2.82 Å (C–S–Cr 96°)", "S2": "1 C at 1.62 Å"}, "shortest_distances_of_other_pairs_Å": {"Cr–C": 3.15}, "lowest_mixture_of_other_formulas": [{"formula": "C3H6N6", "space_group": "P2_1/c", "share_of_atoms": 0.439, "formation_energy_eV_per_atom": -0.23}, {"formula": "C", "share_of_atoms": 0.228}, {"formula": "(NH4)2S", "space_group": "Fm-3m", "share_of_atoms": 0.169, "formation_energy_eV_per_atom": -0.377, "structure_is_from": "OQMD"}, {"formula": "Cr2S3", "space_group": "R-3", "share_of_atoms": 0.132, "formation_energy_eV_per_atom": -1.059, "structure_is_from": "the Materials Project"}, {"formula": "(NH4)2S5", "space_group": "P2_1/c", "share_of_atoms": 0.033, "formation_energy_eV_per_atom": -0.3, "structure_is_from": "the Materials Project"}], "energy_above_that_mixture_meV_per_atom": 267}, "measured": ["The calculation began from the structure of COD 4336057 (doi:10.1021/ic401558f).", "Measured: volume 13.91 Å³/atom (295 K, diffraction)."], "notes_on_the_results": {"notes": ["DFT reaches this structure both by itself and after a learned potential has taken the relaxation's first steps. No distortion of lower symmetry was looked for, except any that an order of spins or orbitals brings, so the crystal may be unstable against one.", "Its volume ends 8% smaller than in the measured structure from which it began. The calculation leaves out thermal and zero-point expansion.", "The strongest bonds, judged by their lengths, form chains, and the shortest contact between those is C–H at 2.55 Å. Between atoms other than H it is Cr–S at 2.90 Å.", "The formation energy is relative to antiferromagnetic bcc Cr, graphite, N₂ molecules, H₂ molecules and orthorhombic S₈.", "The relaxed crystal is itself among the listed phases, and the Materials Project or the COD lists a sample in its space group.", "The band gap is indirect, from Γ to the zone-boundary point k = (0.5, 0.5, 0). The least direct gap lies at a point near k = (0.5, 0.5, 0.35). Here k is in the reciprocal axes of the conventional cell."]}, "run_times": {"relaxation_and_ground_state": ["The learned potential PET-OMat, first guess at the structure, which DFT may not use (76 atoms): 35 s on 4 vCPUs (AMD EPYC).", "r²SCAN+rVV10 single point, 46 runs: from 9 s (76 atoms, 8 k-points, light settings) to 93 s (76 atoms, 54 k-points, spin-polarised) on 16 vCPUs, summing to 30 min.", "r²SCAN+rVV10 relaxation, 11 runs (76 atoms, spin-polarised): from 42 s (8 k-points, 7 steps) to 3.0 min (24 k-points, 9 steps) on 16 vCPUs, summing to 15 min.", "r²SCAN+rVV10 relaxation, 3 runs (76 atoms, spin-polarised): from 7.0 min (36 k-points, 2 steps) to 44 min (24 k-points, 15 steps) on 32 vCPUs (AMD EPYC), summing to 79 min.", "r²SCAN+rVV10 single point with band energies, 3 runs (76 atoms, 36 k-points, spin-polarised): from 88 s (bands at 33 k-points) to 2.1 min (bands at 55 k-points) on 16 vCPUs (AMD EPYC), summing to 5.0 min.", "Together these used 56 vCPU-hours."]}}